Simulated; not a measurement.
{"formula": "Rb2CaInBr5", "space_group": "Cmc2_1", "property": "Bader charges", "method": {"name": "r²SCAN+rVV10, with Bader's analysis of the density", "program": "our DFT code", "known_error": "In our tests on over 100 crystals, our DFT code's and VASP's mean charges of an element differed by 0.01 e in the median, and by about 0.3 e at most, in perchlorates, where our DFT code's match a calculation with all the electrons."}, "notes": ["Sites are numbered by element in the order of the structure's list, and are given only where an element's atoms differ by 0.05 e or more.", "A Bader charge is not an oxidation state: in a salt it's usually smaller, and in an alloy it also counts how the atoms share the space.", "Our own script averages the atoms' charges, and gives any maximum of the density on a bond between two like atoms of a non-metal or metalloid to those atoms.", "The remaining notes are on the crystal's structure and ground state.", "The gap of a halide in r²SCAN+rVV10 is typically 25 to 35% too narrow, by our tests."], "values": {"mean_charges_e": {"Rb": 0.85, "Ca": 1.56, "In": 0.69, "Br": -0.79}, "charges_of_unlike_sites_e": {"Br1": -0.75, "Br2": -0.82, "Br3": -0.79, "Br4": -0.82, "Br5": -0.78}, "mean_basin_volumes_Å3": {"Rb": 29.1, "Ca": 13.9, "In": 34.4, "Br": 42.7}}, "structure": {"cell": {"a": 4.36, "b": 19.778, "c": 15.322}, "sites": [["Rb", "4a", 0, 0.0803, 0], ["Rb", "4a", 0, 0.1409, 0.3466], ["Ca", "4a", 0, 0.2273, 0.6144], ["In", "4a", 0, 0.4588, 0.1942], ["Br", "4a", 0, 0.0907, 0.5623], ["Br", "4a", 0, 0.2526, 0.986], ["Br", "4a", 0, 0.3017, 0.2383], ["Br", "4a", 0, 0.3663, 0.6631], ["Br", "4a", 0, 0.4931, 0.8817]], "relaxed_in": "r²SCAN+rVV10", "starting_structure": "a calculated one from the Alexandria database"}, "ground_state": {"method": "r²SCAN+rVV10", "program": "our DFT code", "energy_above_hull_meV_per_atom": 68, "magnetic_order": "none"}, "notes_on_the_results": {"notes": ["The basins leave out 3% of the cell, where the density is under 0.001 electrons per bohr³."]}, "run_times": {"this_property": ["Our DFT code, r²SCAN+rVV10 single point with Bader charges (18 atoms, 80 k-points): 41 s on 16 vCPUs (Intel Xeon)."]}}